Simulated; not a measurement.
{"film": "amorphous In–Zn oxide (In:Zn = 1:3)", "defect": "an oxygen vacancy", "method": "Plane-wave PAW DFT in VASP 6.6.1, with the potentials In_d, Ga_d_GW, Zn, O and H, at 450 eV, in a periodic amorphous cell of about 72 metal atoms, made self-consistent at the one k-point (¼, ¼, ¼). Each run begins with a rough one in PBEsol, which in a charged cell gives a BRMIX warning, as it starts from neutral atoms. Every run is a single point at a structure that r²SCAN relaxed in our DFT code, in a cell that a learned potential had quenched. A defect's structure is a minimum from a search about one site. It needn't be the lowest there, nor its charge the stable one. The cell has one defect for about 100 O, and a uniform background cancels any charge. Its O are matched to the perfect film's by the least movement, which also names any vacant site, and a distance from the defect is from the nearest of that site and its H. r²SCAN and LAK are meta-GGAs, and HSE06 is a screened hybrid. A hyperfine coupling, as ESR or ENDOR sees it, is between the cell's one unpaired electron and a nucleus, with the atoms at rest, scalar relativity and no spin–orbit coupling. It has an isotropic (Fermi contact) part and a dipolar one, and its principal values include both. The core's polarisation is included for O, and left out for the metals. The nuclear g-factors are 5.586 for ¹H, −0.758 for ¹⁷O, 1.231 for ¹¹⁵In, 1.344 for ⁶⁹Ga and 0.350 for ⁶⁷Zn, from PySCF's table. An atom's spin is that within its own sphere, so the atoms' spins add up to less than one, and H's small sphere holds only about 37% of a neutral H atom's. The spread is the share of the atoms over which the spin lies, by the participation ratio of their spins' sizes. The pattern's standard deviation is that in field of all the ESR lines together, resolved splittings included, from the couplings of all the cell's In, Ga and H, taken as those isotopes, over all directions, at a g of 2 and in a much greater field. It isn't one line's width, and where one nucleus gives most of it, ESR may see separate lines. In, Ga and Zn count as bonded to O within 2.65, 2.35 and 2.5 Å, and to H within 2.45, 2.2 and 2.25, and H to O within 1.3.", "film's_making": "The film is modelled by 7 cubic, periodic and stoichiometric cells of 153 atoms, with no surface and no hydrogen of their own. A learned potential cooled each from a melt, at 30 K/ps from 1,900 to 700 K, at no pressure. Most compositions were cooled more slowly, but those like this one then tend to crystallise. 3 more of this film's cells were dropped for beginning to crystallise. r²SCAN relaxed the cells to zero pressure, though a cube keeps a shear stress of about 1 GPa, and aged them: it put a vacancy (neutral, and +2) or a proton at each O, or a hydride beside each metal atom, relaxed, undid that and relaxed again, and kept any form that was over 0.04 eV lower with no O–O or metal–metal bond. A wider search can still find lower ones. A sputtered or ALD film isn't made so, and its structure may differ.", "known_errors": "Such a form is almost never the stable one, and many sites have none. Of about 2,100, 99% lay over the mean of the two neighbouring charges in HSE06, and a neutral H atom by 1.7 to 3.2 eV. In eight small radicals in r²SCAN, each element's largest principal values were on average within 3% of those of PySCF with all electrons. In another, whose spin lies in a p orbital of O, r²SCAN's isotropic part there was 50% too large, and HSE06's 4%. At a Zn with spin in its d shell, the core's term that is left out can exceed the isotropic coupling. In six defects' cells in r²SCAN, four k-points moved the largest isotropic coupling by at most 3%, though in three the gap closed, so a larger cell, which wasn't tried, might not hold the electron so. LAK's and HSE06's values are at r²SCAN's structure, and would differ at their own. No second code has repeated a film.", "lab_check": "Against the largest principal values at ten nuclei, of interstitial Zn in ZnSe, H in CaF₂, muonium in MgO and the radicals ZnH, GaO and InO, HSE06's median miss was 5%, with eight within 30%, which passes our bars of 15% and three quarters. r²SCAN's was 5%, and LAK's 6%. But the only Ga and In among them, in GaO and InO, were 46 and 68% too small in HSE06, 30 and 44% in r²SCAN, and 10 and 12% in LAK. We found no measured coupling of a vacancy, or in a film.", "series": "Hyperfine couplings: oxygen vacancies in amorphous In–Zn oxide (In:Zn = 1:3)", "cell": {"name": "cell 3, site 102", "atoms_with_no_defect": "In18 Zn54 O81", "side_Å": 12.39, "film's_density_g/cm³": 6.03}, "charge": "+1", "metals_about_the_vacant_site_in_the_perfect_film": "In2Zn2", "atoms_within_4_Å_of_the_defect_or_described_below,_by_their_numbers_in_this_cell,_xyz_in_Å": "the vacant site: 0.00 0.00 0.00; Zn 54: 0.30 1.67 0.71; In 17: -1.33 0.31 -1.59; Zn 32: -1.06 -1.40 1.33; O 85: -2.43 -0.55 0.38; O 118: 2.24 1.60 0.30; O 104: -0.63 -1.61 -2.24; In 2: 2.83 -0.40 -0.01; Zn 60: 0.34 -2.85 -0.84; O 96: 1.98 -2.26 0.06; O 129: -2.31 2.02 -0.60; O 78: 2.38 -0.09 -2.12; O 126: 0.67 1.54 2.72; O 134: -1.20 -3.06 0.22; Zn 42: 1.20 -1.37 -2.90; O 87: -0.26 1.43 -3.15; O 93: -0.45 -1.69 3.03; O 148: 2.67 -0.58 2.28; O 102: -0.14 3.56 0.91; Zn 40: 2.64 1.40 2.24; Zn 67: 0.93 -0.30 3.65; In 8: -3.44 1.30 1.19; In 16: 1.86 1.75 -3.06; In 3: -3.25 -2.34 -0.46; In 12: -1.68 -3.03 -3.59", "about_this_form": ["In r²SCAN this form's highest filled level lies over the conduction edge or within 0.6 eV of it, so in a larger cell the band may take its electrons."], "electrons": "one more than O²⁻, OH⁻, H⁻ and H₂ need", "spin's_spread": {"r²SCAN": 0.084, "LAK": 0.075, "HSE06": 0.069}, "atom_with_the_most_spin_in_its_sphere": {"r²SCAN": "Zn 54", "LAK": "Zn 54", "HSE06": "Zn 54"}, "nuclei,_which_are_any_H_and_the_atoms_with_the_most_spin_or_contact_density": [{"nucleus": "⁶⁷Zn of atom 54", "neighbours": "O at 1.95, 1.98 and 2.04 Å; nearest metal Zn at 2.81 Å", "from_the_defect_Å": 1.84, "in_the_perfect_film": "O at 1.90, 1.93, 2.04 and 2.05 Å; nearest metal Zn at 2.81 Å", "moved_from_there_Å": 0.11, "spin_in_s,_p_and_d": {"r²SCAN": "0.064 0.050 -0.003", "LAK": "0.070 0.055 -0.005", "HSE06": "0.067 0.050 -0.002"}, "isotropic_coupling_MHz": {"r²SCAN": 294, "LAK": 307, "HSE06": 296}, "principal_values_MHz": {"r²SCAN": [285, 286, 310], "LAK": [297, 298, 325], "HSE06": [287, 288, 313]}}, {"nucleus": "¹¹⁵In of atom 17", "neighbours": "O at 2.09, 2.14, 2.20, 2.21 and 2.41 Å; nearest metal Zn at 3.12 Å", "from_the_defect_Å": 2.09, "in_the_perfect_film": "O at 2.12, 2.13, 2.13, 2.14 and 2.25 Å; nearest metal In at 3.19 Å", "moved_from_there_Å": 0.14, "spin_in_s,_p_and_d": {"r²SCAN": "0.038 0.030 0.009", "LAK": "0.038 0.033 0.008", "HSE06": "0.047 0.032 0.009"}, "isotropic_coupling_MHz": {"r²SCAN": 1135, "LAK": 1030, "HSE06": 1295}, "principal_values_MHz": {"r²SCAN": [1095, 1098, 1213], "LAK": [986, 989, 1115], "HSE06": [1250, 1253, 1381]}}, {"nucleus": "¹⁷O of atom 129", "neighbours_(and_how_many_O_each_metal_has)": "In at 2.15 Å (5 O), In at 2.21 Å (5 O), In at 2.23 Å (6 O), In at 2.24 Å (6 O)", "from_the_defect_Å": 3.13, "in_the_perfect_film": "In at 2.18 Å (5 O), In at 2.23 Å (6 O), In at 2.24 Å (6 O), In at 2.25 Å (5 O)", "moved_from_there_Å": 0.13, "spin_in_s,_p_and_d": {"r²SCAN": "0.006 0.052 0.000", "LAK": "0.006 0.055 0.000", "HSE06": "0.007 0.051 0.000"}, "isotropic_coupling_MHz": {"r²SCAN": -56.7, "LAK": -58.3, "HSE06": -61.4}, "principal_values_MHz": {"r²SCAN": [-46.5, -46.6, -76.9], "LAK": [-48.3, -48.6, -78.1], "HSE06": [-50.8, -51.2, -82.1]}}, {"nucleus": "¹⁷O of atom 85", "neighbours_(and_how_many_O_each_metal_has)": "Zn at 1.88 Å (3 O), In at 2.13 Å (5 O), In at 2.26 Å (6 O), In at 2.41 Å (5 O)", "from_the_defect_Å": 2.52, "in_the_perfect_film": "Zn at 1.95 Å (4 O), In at 2.10 Å (6 O), In at 2.13 Å (6 O)", "moved_from_there_Å": 0.82, "spin_in_s,_p_and_d": {"r²SCAN": "0.006 0.047 0.000", "LAK": "0.006 0.051 0.000", "HSE06": "0.006 0.046 0.000"}, "isotropic_coupling_MHz": {"r²SCAN": -49.7, "LAK": -51.2, "HSE06": -54.7}, "principal_values_MHz": {"r²SCAN": [-40.1, -40.6, -68.3], "LAK": [-41.9, -42.2, -69.6], "HSE06": [-44.9, -45.4, -73.9]}}, {"nucleus": "¹¹⁵In of atom 12", "neighbours": "O at 2.07, 2.07, 2.16, 2.22 and 2.35 Å; nearest metal Zn at 3.16 Å", "from_the_defect_Å": 4.99, "in_the_perfect_film": "O at 2.08, 2.08, 2.15, 2.16 and 2.33 Å; nearest metal Zn at 3.12 Å", "moved_from_there_Å": 0.03, "spin_in_s,_p_and_d": {"r²SCAN": "0.001 0.002 0.001", "LAK": "0.001 0.002 0.001", "HSE06": "0.002 0.002 0.001"}, "isotropic_coupling_MHz": {"r²SCAN": 37.5, "LAK": 28.0, "HSE06": 40.5}, "principal_values_MHz": {"r²SCAN": [35.1, 35.5, 42.0], "LAK": [25.5, 25.8, 32.6], "HSE06": [37.9, 38.2, 45.4]}}, {"nucleus": "¹¹⁵In of atom 3", "neighbours": "O at 2.07, 2.10, 2.13, 2.19 and 2.27 Å; nearest metal Zn at 2.98 Å", "from_the_defect_Å": 4.03, "in_the_perfect_film": "O at 2.10, 2.11, 2.12, 2.22, 2.28 and 2.63 Å; nearest metal Zn at 3.02 Å", "moved_from_there_Å": 0.13, "spin_in_s,_p_and_d": {"r²SCAN": "0.002 0.001 0.000", "LAK": "0.001 0.001 0.000", "HSE06": "0.002 0.001 0.000"}, "isotropic_coupling_MHz": {"r²SCAN": 53.6, "LAK": 40.9, "HSE06": 57.7}, "principal_values_MHz": {"r²SCAN": [51.9, 52.4, 56.5], "LAK": [39.2, 39.6, 43.9], "HSE06": [56.0, 56.4, 60.7]}}], "ESR_pattern's_standard_deviation_mT": {"whole": {"r²SCAN": 117.0, "LAK": 106.1, "HSE06": 133.3}, "without_the_nucleus_that_adds_most": {"r²SCAN": 8.9, "LAK": 6.7, "HSE06": 9.3}}, "run_times": ["r²SCAN single point with spin, and hyperfine couplings, in VASP (152 atoms): 941 s on 16 vCPUs (Intel Xeon).", "LAK single point with spin, and hyperfine couplings, in VASP (152 atoms): 1,445 s on 16 vCPUs (AMD EPYC).", "HSE06 single point with spin, and hyperfine couplings, in VASP (152 atoms): 2,714 s on 32 vCPUs (AMD EPYC)."]}